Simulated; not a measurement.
{"formula": "Sr2EuReO6", "space_group": "C2/m", "property": "magnetic ground state among collinear orders", "method": {"name": "r²SCAN", "program": "dft", "known_error": "On compounds whose moments are Eu's in our tests, it told rightly whether a magnet has a net moment or is an antiferromagnet in 40 of 65, gave a net moment to 25 of the 51 antiferromagnets, and gave moments to all 6 that have no magnetic order. Its competing phases and elements may have used any of our builds. Put on one zero, their energies agreed within 0.13 meV per atom in nine of ten, but about one magnetic run in fifty ended in another state."}, "notes": ["The moments are spins alone, and a site's is that within a sphere whose radius is about 0.4 of its atom's shortest bond. That holds only a third to three quarters of a 4d or 5d ion's spin.", "The values with spin–orbit coupling rest on a further run, with no atom moved and the spins started along c. All the others leave it out.", "The polarisation is averaged over about 0.1 eV.", "r²SCAN can make the volume of a compound of divalent Eu 5% too small. It also binds trivalent Eu too weakly, by about 0.6 eV for each Eu atom beyond its usual error, in our test against measurement.", "The magnetic orders were compared without spin–orbit coupling, which is strong on Re, and can change which is lowest.", "r²SCAN can give a metal moments that are too large, or that the real one lacks, and can choose the wrong order."], "caution": "Some of these results are doubtful; see the notes after them.", "values": {"magnetic_order": "ferromagnetic", "kind_of_order_is_decided_in_this_method": true, "net_moment_μB_per_formula_unit": 8.0, "magnetisation_T": 0.65, "site_moments_μB": {"Eu": 6.28, "Re": 0.72}, "spin_polarisation_at_fermi_level_percent": 100, "whole_band_gap_of_the_insulating_spin_eV": 3.3, "with_spin_orbit": {"sizes_of_spin_moments_μB": {"Eu": 6.24, "Re": 0.7}, "net_spin_moment_μB_per_formula_unit": 7.92}, "without_it_on_the_same_k_points": {"sizes_of_spin_moments_μB": {"Eu": 6.27, "Re": 0.72}, "net_spin_moment_μB_per_formula_unit": 8.0}, "list_of_orders": [{"order": "parallel spins", "energy_meV_per_magnetic_atom": 0}, {"order": "spins opposed in 1/4 of the Re–Re pairs at 5.81 Å, 1/3 at 5.93 Å and none of the Eu–Re pairs at 4.13 Å", "energy_meV_per_magnetic_atom": 7.5}, {"order": "spins opposed in half of the Re–Re pairs at 5.81 Å, 2/3 at 5.93 Å and none of the Eu–Re pairs at 4.13 Å", "energy_meV_per_magnetic_atom": 17.0}, {"order": "spins opposed in all of the Re–Re pairs at 5.81 Å, 1/3 at 5.93 Å and half of the Eu–Re pairs at 4.13 Å", "energy_meV_per_magnetic_atom": 28}, {"order": "Eu opposed to Re (spins opposed in none of the Re–Re pairs at 5.81 Å, none at 5.93 Å and all of the Eu–Re pairs at 4.13 Å)", "energy_meV_per_magnetic_atom": 72}]}, "structure": {"cell": {"a": 10.037, "b": 5.86, "c": 5.936, "beta": 124.6}, "sites": [["Sr", "4i", 0.2455, 0, 0.7294], ["Eu", "2a", 0, 0, 0], ["Re", "2d", 0, 0.5, 0.5], ["O", "4i", 0.2776, 0, 0.1835], ["O", "8j", 0.0538, 0.2674, 0.3296]], "relaxed_in": "r²SCAN", "starting_structure": "a calculated one, made by putting other elements into a structure from the Materials Project or the Crystallography Open Database and relaxing it with the learned potential PET-OMat"}, "ground_state": {"method": "r²SCAN", "program": "dft", "energy_above_hull_meV_per_atom": 15}, "notes_on_the_results": {"notes": ["By their coarse meshes of k-points, the list's energies can be several meV off.", "Another structure of this formula, one built by analogy with a form of Sr₂CaReO₆, in space group P2_1/c, lies 8 meV per atom below the crystal.", "Its Eu has a moment of about 6 μB, which marks it as trivalent, or nearly so. The real trivalent ion has no moment in its ground state, since its orbital moment, which is left out here, cancels its spin. r²SCAN also puts its one empty majority-spin 4f level at or just above the Fermi level, which closes any real gap or makes it far too narrow.", "This is the lowest state found from ten collinear starts. The list's distances and energies, per Eu or Re atom, are from rougher runs with fewer k-points, on the structure relaxed from parallel spins. With the two compared states relaxed and with the full k-points, the best other state of short period (spins opposed in half of the Re–Re pairs at 5.81 Å, 2/3 at 5.93 Å and none of Eu–Re at 4.13 Å) lies 9.3 meV per Eu or Re atom higher. An order that turns over less often, as with two layers up and two down, or unevenly, as with one spin in four, lies closer to parallel spins, at +4.1 meV per Eu or Re atom with the full k-points, but isn't counted as the best other state. The list leaves out further states, from +31 up.", "It is a half-metal, with its gap in the minority spin. r²SCAN puts europium's filled 4f states too high, which often closes a gap, and then makes its magnetic order and spin polarisation unreliable. In that functional the crystal's electrons nearly fill whole bands, so the real one may well be a semiconductor."]}}